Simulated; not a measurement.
{"formula": "CrP2O8", "space_group": "C2/c", "property": "electric field gradients and quadrupole couplings", "method": {"name": "r²SCAN", "program": "dft", "known_error": "In our tests on 74 crystals, none a known magnet or with a U, 83 quadrupole couplings lay typically 10% from the measured ones, but small ones can be far off, and in four salts with nearly degenerate d orbitals Fe's Mössbauer splittings were mostly 1.6 to 3 times too large."}, "notes": ["The gradients are for atoms at rest. Vzz is the tensor's principal value of largest size. A coupling is the size of eQVzz/h, for the isotope's tabulated quadrupole moment Q (Stone, IAEA, INDC(NDS)-0833, 2021). A site's number counts its element's sites in the structure's order.", "The gradients are those of the magnetic state, whose order, uneven filling of the orbitals or slight distortion can give a site a gradient or an asymmetry that the structure's symmetry forbids. Where it makes a site's atoms differ, the largest is given. An NQR line leaves out the hyperfine field of that order, which would split it.", "The remaining notes are on the crystal's structure and ground state.", "r²SCAN can choose the wrong magnetic order, or give one to a crystal that really has none."], "caution": "The crystal's structure or ground state is in some doubt; see the notes after the results.", "structure": {"cell": {"a": 8.979, "b": 4.853, "c": 13.502, "beta": 106.74}, "sites": [["Cr", "4a", 0, 0, 0], ["P", "8f", 0.1267, 0.4645, 0.3896], ["O", "8f", 0.0302, 0.2052, 0.39], ["O", "8f", 0.0868, 0.3114, 0.9551], ["O", "8f", 0.0854, 0.4318, 0.7707], ["O", "8f", 0.2028, 0.0998, 0.5876]], "relaxed_in": "r²SCAN", "starting_structure": "a calculated one from the Alexandria database"}, "values": {"sites": {"Cr": {"Vzz_1e21_V_per_m2": -6.32, "asymmetry": 0.54, "isotope": "53Cr", "quadrupole_coupling_size_MHz": 22.9, "highest_NQR_line_MHz": 12.0}, "P": {"Vzz_1e21_V_per_m2": 3.31, "asymmetry": 0.43}, "O1": {"Vzz_1e21_V_per_m2": 9.0, "asymmetry": 0.06, "Vzz_axis": "at 17° to its shortest bond (to P)", "isotope": "17O", "quadrupole_coupling_size_MHz": 5.57, "highest_NQR_line_MHz": 1.67}, "O2": {"Vzz_1e21_V_per_m2": 11.0, "asymmetry": 0.11, "Vzz_axis": "towards a neighbouring P", "isotope": "17O", "quadrupole_coupling_size_MHz": 6.78, "highest_NQR_line_MHz": 2.03}, "O3": {"Vzz_1e21_V_per_m2": 28.2, "asymmetry": 0.63, "Vzz_axis": "towards a neighbouring O", "isotope": "17O", "quadrupole_coupling_size_MHz": 17.4, "highest_NQR_line_MHz": 4.9}, "O4": {"Vzz_1e21_V_per_m2": 10.3, "asymmetry": 0.04, "Vzz_axis": "towards a neighbouring P", "isotope": "17O", "quadrupole_coupling_size_MHz": 6.35, "highest_NQR_line_MHz": 1.91}}}, "ground_state": {"method": "r²SCAN", "program": "dft", "energy_above_hull_meV_per_atom": 139, "magnetic_order": "ferromagnetic", "kind_of_order_is_decided_in_this_method": false}, "notes_on_the_results": {"notes": ["By Löwdin's projections, O2's p orbital along the axis of Vzz holds 1.53 electrons, and the two across it 1.76 each on average; O3's p orbital along the axis of Vzz holds 1.05 electrons, and the two across it 1.77 each on average; O4's p orbital along the axis of Vzz holds 1.53 electrons, and the two across it 1.76 each on average. These counts move charge from anions to cations, so they compare only between sites with like neighbours, and to about 0.03 electron. In our tests such counts followed large changes of a gradient, but not always those of about 10%.", "The remaining notes are on the crystal's structure and ground state.", "The magnetic order is undecided, since the lowest states are too close to rank with confidence.", "Without a U, the gap in r²SCAN of a compound with moments on an open d shell can be several times too narrow."]}, "run_times": {"this_property": ["r²SCAN single point with electric field gradients (22 atoms, 160 k-points, spin-polarised): 31 s on 16 vCPUs (AMD EPYC).", "r²SCAN single point (22 atoms, 160 k-points, spin-polarised): 41 s on 16 vCPUs (AMD EPYC).", "Together these used 19 vCPU-minutes."]}}